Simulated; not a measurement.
{"formula": "C13H17NO4S", "space_group": "P2_1", "property": "Bader charges", "method": {"name": "r²SCAN+rVV10, with Bader's analysis of the density", "program": "our DFT code", "known_error": "In our tests on over 100 crystals, our DFT code's and VASP's mean charges of an element differed by 0.01 e in the median, and by about 0.3 e at most, in perchlorates, where our DFT code's match a calculation with all the electrons."}, "notes": ["Sites are numbered by element in the order of the structure's list, and are given only where an element's atoms differ by 0.05 e or more.", "A Bader charge is not an oxidation state: in a salt it's usually smaller, and in an alloy it also counts how the atoms share the space.", "Our own script averages the atoms' charges, and gives any maximum of the density on a bond between two like atoms of a non-metal or metalloid to those atoms.", "The remaining notes are on the crystal's structure and ground state.", "In a crystal of molecules, the gap in r²SCAN+rVV10 was typically 35 to 45% narrower than by G₀W₀ in our tests."], "structure": {"cell": {"a": 8.61, "b": 8.773, "c": 9.468, "beta": 115.36}, "sites": [["C", "2a", 0.0218, 0.0038, 0.1223], ["C", "2a", 0.0962, 0.9606, 0.0235], ["C", "2a", 0.1249, 0.057, 0.2726], ["C", "2a", 0.1324, 0.6403, 0.3889], ["C", "2a", 0.1498, 0.4766, 0.4435], ["C", "2a", 0.2551, 0.4135, 0.0578], ["C", "2a", 0.2739, 0.9669, 0.0783], ["C", "2a", 0.3021, 0.0591, 0.326], ["C", "2a", 0.3281, 0.4251, 0.5544], ["C", "2a", 0.3528, 0.3432, 0.7024], ["C", "2a", 0.3794, 0.0123, 0.2303], ["C", "2a", 0.4296, 0.5, 0.7112], ["C", "2a", 0.4623, 0.2032, 0.7585], ["H", "2a", 0.0194, 0.9186, 0.9067], ["H", "2a", 0.0105, 0.6588, 0.2872], ["H", "2a", 0.0657, 0.0919, 0.3482], ["H", "2a", 0.0592, 0.4592, 0.4946], ["H", "2a", 0.1039, 0.4021, 0.3411], ["H", "2a", 0.2056, 0.2983, 0.0548], ["H", "2a", 0.2386, 0.3435, 0.7243], ["H", "2a", 0.2376, 0.6795, 0.3625], ["H", "2a", 0.2632, 0.4732, 0.1619], ["H", "2a", 0.2688, 0.5886, 0.8108], ["H", "2a", 0.33, 0.9314, 0.0008], ["H", "2a", 0.3818, 0.0949, 0.4448], ["H", "2a", 0.3828, 0.4082, 0.0608], ["H", "2a", 0.388, 0.1016, 0.7037], ["H", "2a", 0.4078, 0.3853, 0.4989], ["H", "2a", 0.4272, 0.7089, 0.2691], ["H", "2a", 0.5108, 0.1893, 0.8851], ["O", "2a", 0.121, 0.7425, 0.5061], ["O", "2a", 0.1507, 0.4954, 0.9186], ["O", "2a", 0.2334, 0.8808, 0.7438], ["O", "2a", 0.4248, 0.8163, 0.6159], ["N", "2a", 0.3488, 0.6208, 0.7618], ["S", "2a", 0.2911, 0.776, 0.6607]], "relaxed_in": "r²SCAN+rVV10", "starting_structure": "a measured one from the Crystallography Open Database"}, "values": {"mean_charges_e": {"C": 0.12, "H": 0.08, "O": -1.3, "N": -1.44, "S": 3.84}, "charges_of_unlike_sites_e": {"C1": 0.47, "C2": -0.04, "C3": -0.03, "C4": 0.4, "C5": 0.04, "C6": 0.45, "C7": -0.04, "C8": -0.02, "C9": -0.06, "C10": -0.02, "C11": 0.02, "C12": 0.32, "C13": 0.0, "H1": 0.06, "H2": 0.06, "H3": 0.06, "H4": 0.05, "H5": 0.03, "H6": 0.06, "H7": 0.04, "H8": 0.05, "H9": 0.04, "H10": 0.49, "H11": 0.08, "H12": 0.07, "H13": 0.06, "H14": 0.04, "H15": 0.08, "H16": 0.0, "H17": 0.01, "O1": -1.23, "O2": -1.18, "O3": -1.39, "O4": -1.39}, "mean_basin_volumes_Å3": {"C": 9.6, "H": 6.4, "O": 15.9, "N": 14.3, "S": 4.1}}, "ground_state": {"method": "r²SCAN+rVV10", "program": "our DFT code", "energy_above_hull_meV_per_atom": 227, "magnetic_order": "none"}, "notes_on_the_results": {"notes": ["The basins leave out 2% of the cell, where the density is under 0.001 electrons per bohr³.", "The remaining notes are on the crystal's structure and ground state.", "Its volume ends 5% smaller than in the measured structure from which it began. The calculation leaves out thermal and zero-point expansion."]}, "run_times": {"this_property": ["Our DFT code, r²SCAN+rVV10 single point with Bader charges (72 atoms, 72 k-points): 39 s on 16 vCPUs (AMD EPYC)."]}}